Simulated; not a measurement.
{"fragment": "CH3CCHC(CH3)O", "formula": "C5H7O", "face": "Mo(110)", "about": "Part of a network of reactions for the thermal atomic layer deposition of Mo on itself. The slab was cut from the crystal at rev-vdW-DF2's lattice (a = 3.149 Å), and is 6.7 Å thick, with its lowest 50% of atoms held. In rev-vdW-DF2's tests of this slab with Cl, CO and an adatom, a finer k-mesh than the energies' moved an energy of adsorption by up to 0.03 eV (1.5%), a wider cell (where the site was the same) by 0.02 eV (0.8%), and more held layers by 0.02 eV (0.9%), where the percentages are of those energies' mean size. ", "method": "Plane-wave PAW DFT. rev-vdW-DF2 made the structures and vibrations, from starts that learned potentials proposed, and r²SCAN+rVV10, optB88-vdW and RPBE are single points on those structures. optB88-vdW is close kin to rev-vdW-DF2, so their agreement shows little, and RPBE has no dispersion, so it binds large fragments too weakly. A star marks what is adsorbed. Each fragment is alone in its cell on a clean face, where a film that grows is crowded and rough. Energies are electronic, with no zero-point energy unless they say so. The slab is Mo64, with its lowest 32 atoms held, in a cell of 1.12 nm² by 25 Å, with a dipole correction. Its k-mesh is 2×2 shifted for structures and 3×3 for energies, which are extrapolated from a Gaussian smearing of 0.2 eV. Each energy had a search for lower electronic states. rev-vdW-DF2's also tested for a magnet, and the other methods have spin only where it found one. Free molecules and solids were relaxed in rev-vdW-DF2 too, in cells and meshes of their own, and each method has one cutoff for them and the slab. Atoms count as bonded within 1.22 times the sum of their covalent radii plus 0.1 Å, and hollows of different stacking aren't told apart. Wavenumbers are with the slab held still, so by the reduced mass the stretch of a bond to one of its atoms is too low, by up to about half where that atom is much the lighter.", "search": "The learned potential PET-MAD relaxed 64 starts, which were made by docking it at random sites. It then tried 32 changes to the lowest. Another learned potential relaxed 96 more starts. DFT relaxed 5 of the proposed structures.", "known_errors": ["Against 9 binding energies of H, O and small molecules on Ru, Rh and Ir, derived from measurements, the mean absolute error was 0.33 eV (29% of the mean size) in rev-vdW-DF2, 0.49 (43%) in r²SCAN+rVV10, 0.33 (29%) in optB88-vdW and 0.29 (25%) in RPBE. In rev-vdW-DF2, all of them were too strong. RPBE's error is mostly that of NH₃ and two alkanes, which it binds too weakly or not at all. In rev-vdW-DF2, 7 differences between them of over 0.2 eV (0.61 on average) were 25% off, and 100% had the right sign. So rev-vdW-DF2 missed our pass mark (0.2 eV and 25%, with differences under 50% off and 85% right in sign). Trends between faces are barely tested. No measured case had a halogen, a precursor or a large ligand, or was on Mo or a compound.", "A random 75 early fragments were searched again, about three times as hard and from another seed. In rev-vdW-DF2 that found a state over 0.1 eV lower (3% of a mean formation energy) in 6 of them, by at most 0.8 eV. The larger ones among them had had about 50 to 65 starts on PET-MAD, where later ones have 112."], "first_starts_that_became_something_else_on_PET-MAD": {"CH3CCC(CH3)O* + H*": 1}, "formation_energy_eV": {"reaction": "5 CH4(g) + H2O(g) → CH3CCHC(CH3)O* + 7.5 H2(g)", "rev-vdW-DF2": 2.28, "r²SCAN+rVV10": 2.66, "optB88-vdW": 2.31, "RPBE": 4.54, "range": "2.26 eV, 77% of their mean size (0.38 eV without RPBE)", "signs": "agree"}, "in_rev-vdW-DF2": {"bonded": "C to 1 Mo (×2); C to 3 Mo; C to 2 Mo; O to 2 Mo", "bonds_to_the_slab_Å": {"C1–Mo(s)": [2.68], "C5–Mo(s)": [2.2, 2.25, 2.26], "C6–Mo(s)": [2.37, 2.37], "C8–Mo(s)": [2.22], "O13–Mo(s)": [2.1, 2.17]}, "own_bonds_Å": {"C1–C5": 1.52, "C5–C6": 1.5, "C6–C8": 1.48, "C8–C9": 1.5, "C8–O13": 1.41}, "bader_charge_e": -1.6, "bader_charges_e": {"C1": -0.01, "C5": -0.62, "C6": -0.29, "C8": 0.28, "C9": 0.04, "O13": -1.08}, "work_function_eV": {"clean": 4.84, "with_it": 4.21}, "d_band_centre_of_the_bonded_atoms_when_clean_eV": -0.21, "largest_move_of_a_slab_atom_Å": 0.22, "wavenumbers_cm-1": "125 135 143 152 207 227 263 282 294 312 392 444 463 532 603 744 830 869 929 959 999 1028 1081 1092 1165 1262 1345 1347 1358 1411 1423 1430 2672 2900 2915 2917 2970 2973 3023", "poses_and_their_eV_above_it_on_the_structures_mesh": [["C to 1 Mo (×2); C to 3 Mo; C to 2 Mo; O to 2 Mo", 0.0], ["C to 1 Mo (×2); H to 1 Mo; C to 3 Mo; C to 2 Mo; O to 3 Mo", 0.25], ["C to 1 Mo (×2); H to 1 Mo; C to 3 Mo; C to 2 Mo; O to 2 Mo", 0.33], ["C to 3 Mo (×3); O to 3 Mo", 0.37]], "structure_Å": "C1 0.00 0.00 2.68; H2 -0.86 0.63 2.33; H3 -0.46 -0.79 3.31; H4 0.62 0.67 3.31; C5 0.81 -0.60 1.55; C6 2.16 -1.15 1.91; H7 2.74 -0.60 2.67; C8 2.32 -2.62 2.04; C9 3.03 -3.20 3.23; H10 3.26 -4.27 3.06; H11 2.39 -3.12 4.13; H12 3.97 -2.67 3.41; O13 1.15 -3.32 1.67; Mo(s) -0.49 0.37 0.07; Mo(s) 0.23 -2.24 0.11; Mo(s) 2.21 0.36 0.07; Mo(s) 3.28 -2.19 0.09; Mo(s) 1.38 -4.77 0.08"}, "run_times": ["a search for a fragment's poses with the learned potential PET-MAD (77 atoms): 370 s on 16 vCPUs (AMD EPYC).", "relaxations with a learned potential, and not DFT (77 atoms): 9 s on one shared H100.", "rev-vdW-DF2 relaxation of a slab, 6 runs (64 to 77 atoms): 29 to 100 s each on 16 vCPUs (AMD EPYC).", "rev-vdW-DF2 single point on a slab, with a search for lower electronic states, 3 runs (64 to 77 atoms): 20 to 285 s each on 16 vCPUs (AMD EPYC).", "r²SCAN+rVV10 single point on a slab, with a search for lower electronic states, 2 runs (64 to 77 atoms): 148 to 166 s each on 16 vCPUs (AMD EPYC).", "optB88-vdW single point on a slab, with a search for lower electronic states, 2 runs (64 to 77 atoms): 41 to 49 s each on 16 vCPUs (AMD EPYC).", "RPBE single point on a slab, with a search for lower electronic states, 2 runs (64 to 77 atoms): 45 to 55 s each on 16 vCPUs (AMD EPYC).", "rev-vdW-DF2 force constants of an adsorbate by finite differences in the DFT code, 3 runs (77 atoms): 290 to 724 s each on 16 vCPUs (AMD EPYC, Intel Xeon)."]}